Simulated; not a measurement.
{"formula": "MnV3Se6", "space_group": "R3", "property": "magnetic ground state among collinear orders", "method": {"name": "r²SCAN", "program": "dft", "known_error": "On metals of V to Ni other than oxides and halides in our tests, it told rightly whether a magnet has a net moment or is an antiferromagnet in 82 of 96, made strong magnets' net moments 14% too large on average, and gave moments to 13 of 22 that have no magnetic order. Its competing phases and elements may have used any of our builds. Put on one zero, their energies agreed within 0.13 meV per atom in nine of ten, but about one magnetic run in fifty ended in another state."}, "notes": ["The moments are spins alone, and a site's is that within a sphere whose radius is about 0.4 of its atom's shortest bond.", "A label such as V1 counts that element's sites, in the structure's order.", "The polarisation is averaged over about 0.1 eV.", "r²SCAN can give a metal moments that are too large, or that the real one lacks, and can choose the wrong order."], "caution": "Some of these results are doubtful; see the notes after them.", "values": {"magnetic_order": "ferromagnetic", "kind_of_order_is_decided_in_this_method": true, "net_moment_μB_per_formula_unit": 10.0, "magnetisation_T": 0.57, "site_moments_μB": {"Mn": 3.98, "V1": 1.92, "V2": 1.97, "V3": 1.96, "Se1": -0.17, "Se2": -0.13}, "spin_polarisation_at_fermi_level_percent": 100, "whole_band_gap_of_the_insulating_spin_eV": 1.03, "list_of_orders": [{"order": "parallel spins", "energy_meV_per_magnetic_atom": 0}, {"order": "spins opposed in all of the V2–V3 pairs at 3.07 Å, none of the Mn–V1 pairs at 3.08 Å, none of the V1–V2 pairs at 3.73 Å, none of the V1–V3 pairs at 4.64 Å, all at 4.71 Å and none of the Mn–V2 pairs at 4.72 Å", "energy_meV_per_magnetic_atom": 73}, {"order": "spins opposed in all of the V2–V3 pairs at 3.07 Å, none of the Mn–V1 pairs at 3.08 Å, all of the V1–V2 pairs at 3.73 Å, none of the V1–V3 pairs at 4.64 Å, none at 4.71 Å and all of the Mn–V2 pairs at 4.72 Å", "energy_meV_per_magnetic_atom": 77}, {"order": "Mn opposed to V (spins opposed in none of the V2–V3 pairs at 3.07 Å, all of the Mn–V1 pairs at 3.08 Å, none of the V1–V2 pairs at 3.73 Å, none of the V1–V3 pairs at 4.64 Å, none at 4.71 Å and all of the Mn–V2 pairs at 4.72 Å)", "energy_meV_per_magnetic_atom": 116}]}, "structure": {"cell": {"a": 6.455, "c": 16.941}, "sites": [["Mn", "3a", 0, 0, 0], ["V", "3a", 0, 0, 0.182], ["V", "3a", 0, 0, 0.5045], ["V", "3a", 0, 0, 0.6855], ["Se", "9b", 0.0131, 0.6701, 0.7654], ["Se", "9b", 0.02, 0.3431, 0.2643]], "relaxed_in": "r²SCAN", "starting_structure": "a calculated one from the Alexandria database"}, "ground_state": {"method": "r²SCAN", "program": "dft", "energy_above_hull_meV_per_atom": 46}, "notes_on_the_results": {"notes": ["By their coarse meshes of k-points, the list's energies can be several meV off.", "This is the lowest state found from 32 collinear starts. The list's distances and energies, per Mn or V atom, are from rougher runs with fewer k-points, on the structure relaxed from parallel spins. With the two compared states relaxed and with the full k-points, the best other state (spins opposed in none of the V2–V3 pairs at 3.07 Å, none of Mn–V1 at 3.08 Å, 1/3 of V1–V2 at 3.73 Å, 1/3 of V1–V3 at 4.64 Å, 1/3 at 4.71 Å and 1/3 of Mn–V2 at 4.72 Å) lies 67 meV per Mn or V atom higher. The list leaves out further states, from +78 up.", "The Mn and V ions lie on a symmetry axis and, by a rough count from the net moment, may have their d level partly filled, and no run started from a Jahn–Teller distortion that alternates from ion to ion. So r²SCAN could have missed a gap that needs such a distortion, or an order of the orbitals or charges.", "It is a half-metal, with its gap in the minority spin.", "The ground state's bands, in r²SCAN, touch or overlap only slightly, and that functional can close a real gap."]}}